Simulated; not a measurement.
{"formula": "NbSeBr3", "space_group": "P2/c", "property": "effective masses", "method": {"name": "r²SCAN+rVV10 without spin–orbit coupling or phonons, as the bare bands' conductivity masses, averaged over each edge's carriers at 300 K", "program": "The DFT code and BoltzTraP2 26.3.1"}, "notes": ["A carrier's mass is the harmonic mean over directions.", "The distance to the next band is the least at one k-point, among the states within 0.1 eV of the edge.", "Coordinates of k are in the reciprocal axes of the conventional cell."], "caution": "Some of these results are doubtful; see the notes after them.", "values": {"electron_mass_mₑ": 1.8, "electron_masses_by_direction_mₑ": {"at 2° from the normal to the ab plane": 0.82, "at 2° from a": 4.2, "along b": 5.0}, "electron_density_of_states_mass_mₑ": 2.1, "effective_density_of_conduction_states_at_300_K_per_cm3": 7.6e+19, "conduction_bottom_at": "zone-boundary point k = (0.5, 0.5, 0)", "distance_to_the_next_conduction_band_eV": 0.25, "hole_mass_mₑ": 2.3, "hole_masses_by_direction_mₑ": {"at 17° from a": 1.4, "at 17° from the normal to the ab plane": 2.2, "along b": 5.6}, "hole_density_of_states_mass_mₑ": 2.3, "effective_density_of_valence_states_at_300_K_per_cm3": 8.5e+19, "valence_top_at": "zone-boundary point k = (0, 0.5, 0)", "distance_to_the_next_valence_band_eV": 0.04}, "structure": {"cell": {"a": 6.604, "b": 6.921, "c": 12.538, "beta": 99.07}, "sites": [["Nb", "4g", 0.0709, 0.142, 0.15], ["Se", "4g", 0.1637, 0.4143, 0.2996], ["Br", "4g", 0.1566, 0.1877, 0.5439], ["Br", "4g", 0.2556, 0.0639, 0.8074], ["Br", "4g", 0.3648, 0.2962, 0.0736]], "relaxed_in": "r²SCAN+rVV10", "starting_structure": "a calculated one from the Materials Project"}, "ground_state": {"method": "r²SCAN+rVV10", "program": "dft", "energy_above_hull_meV_per_atom": 0, "magnetic_order": "none"}, "notes_on_the_results": {"notes": ["The gap of these bands, 0.96 eV, is well under HSE06's with spin–orbit coupling, 1.69, so their edges may be other states than the real ones, or have other shapes.", "The remaining notes are on the crystal's structure and ground state.", "At its size, the gap in r²SCAN+rVV10 is typically 20 to 40% too narrow, by our tests, and can be under half the real one."], "on_the_method": {"known_error": "These bands' gap is far from HSE06's, which our tests don't cover, and a light band's mass can then be off by a factor of two or more."}}, "run_times": {"this_property": ["r²SCAN+rVV10 single point with band energies, 5 runs (20 atoms, 24 k-points): from 14 s (bands at 38 k-points) to 47 s (bands at 320 k-points) on 16 vCPUs (AMD EPYC), summing to 2.9 min.", "BoltzTraP2, band interpolation and Boltzmann transport (20 atoms, 6 bands, 517 irreducible k-points): 6 s on 4 vCPUs (AMD EPYC).", "Together these used 46 vCPU-minutes."]}}